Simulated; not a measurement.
{"formula": "C8H16MnN8O6", "space_group": "P2_1/c", "property": "relaxed structure and formation energy", "method": {"name": "r²SCAN+rVV10", "program": "dft", "known_error": "On molecular and organic crystals with hydrogen in our tests, none with a Hubbard U, it put 14 formation energies 0.1 eV per atom below their measured enthalpies, and made volumes 5% too small, on average. Its competing phases and elements may have used any of our builds. Put on one zero, their energies agreed within 0.13 meV per atom in nine of ten, but about one magnetic run in fifty ended in another state."}, "notes": ["The hull is built from a list of measured and predicted phases of these elements, in the same method. Most of those were relaxed by a learned potential and then loosely by DFT, which in a few left the potential's cell as it was.", "In our tests the cohesive energies of 22 transition metals missed by 0.4 eV per atom on average, and a compound carries its elements' errors in proportion.", "The formation energy leaves out zero-point energy, which matters with so much hydrogen.", "The cohesive energy is relative to free atoms, and not to free molecules.", "An organic compound can lie far above the hull and still keep, since its bonds change only over high barriers.", "The groups are judged by their atoms' distances, and leave out bonds to metals.", "A label such as C1 counts that element's sites, in the structure's order.", "The formation energy is relative to antiferromagnetic δ-Mn (lower in r²SCAN+rVV10 than its usual form), graphite, O₂ molecules, N₂ molecules and H₂ molecules.", "Our list of phases has no other structure of this formula, so none was compared.", "Without a U, the gap in r²SCAN+rVV10 of a compound with moments on an open d shell can be several times too narrow.", "r²SCAN+rVV10 can choose the wrong magnetic order, or give one to a crystal that really has none."], "caution": "Some of these results are doubtful; see the notes after them.", "structure": {"cell": {"a": 4.907, "b": 13.444, "c": 11.771, "beta": 108.7}, "sites": [["Mn", "2a", 0, 0, 0], ["C", "4e", 0.1964, 0.1219, 0.6177], ["C", "4e", 0.3492, 0.0595, 0.5573], ["C", "4e", 0.4258, 0.538, 0.096], ["C", "4e", 0.4251, 0.0967, 0.4606], ["O", "4e", 0.1324, 0.5591, 0.3515], ["O", "4e", 0.3086, 0.595, 0.6203], ["O", "4e", 0.3302, 0.1143, 0.0168], ["N", "4e", 0.0403, 0.6703, 0.7693], ["N", "4e", 0.0195, 0.2484, 0.6771], ["N", "4e", 0.068, 0.0897, 0.6955], ["N", "4e", 0.1671, 0.2208, 0.6051], ["H", "4e", 0.0588, 0.6269, 0.3233], ["H", "4e", 0.0943, 0.511, 0.2828], ["H", "4e", 0.2441, 0.6388, 0.6742], ["H", "4e", 0.279, 0.1799, 0.0455], ["H", "4e", 0.372, 0.5671, 0.1719], ["H", "4e", 0.3636, 0.1719, 0.4291], ["H", "4e", 0.4664, 0.6233, 0.5979], ["H", "4e", 0.5148, 0.0933, 0.0754]], "relaxed_in": "r²SCAN+rVV10", "before_relaxation": {"source": "a measured one from the Crystallography Open Database", "space_group": "P2_1/c", "cell": {"a": 5.059, "b": 13.434, "c": 12.056, "beta": 108.51}, "sites": [["Mn", "2a", 0, 0, 0], ["C", "4e", 0.2169, 0.1221, 0.6211], ["C", "4e", 0.3607, 0.0595, 0.5589], ["C", "4e", 0.423, 0.5393, 0.0909], ["C", "4e", 0.4393, 0.0977, 0.4674], ["O", "4e", 0.1229, 0.5595, 0.3533], ["O", "4e", 0.2669, 0.611, 0.6091], ["O", "4e", 0.3314, 0.1082, 0.0232], ["N", "4e", 0.0051, 0.6697, 0.766], ["N", "4e", 0.044, 0.2472, 0.6797], ["N", "4e", 0.1026, 0.0891, 0.6992], ["N", "4e", 0.1842, 0.2196, 0.6071], ["H", "4e", 0.065, 0.6166, 0.327], ["H", "4e", 0.11, 0.519, 0.298], ["H", "4e", 0.213, 0.641, 0.659], ["H", "4e", 0.288, 0.165, 0.044], ["H", "4e", 0.3715, 0.5662, 0.1521], ["H", "4e", 0.3988, 0.1636, 0.4449], ["H", "4e", 0.43, 0.626, 0.613], ["H", "4e", 0.491, 0.0938, 0.069]]}}, "values": {"formation_energy_eV_per_atom": -0.45, "energy_above_hull_meV_per_atom": 189, "cohesive_energy_eV_per_atom": 4.5, "band_gap_eV": 2.22, "gap_is_direct": false, "least_direct_gap_eV": 2.26, "density_g_per_cm3": 1.69, "volume_Å3_per_atom": 9.43, "magnetic_order": "ferromagnetic", "kind_of_order_is_decided_in_this_method": false, "net_moment_μB_per_formula_unit": 5.0, "covalent_groups_of_non_metals_per_formula_unit": {"C8H4N8": 1, "H2O": 6}, "dimensions_of_bonding": 0, "is_polar": false, "nearest_neighbours_Å": {"O–H": 0.97, "C–H": 1.08, "N–N": 1.31, "C–N": 1.34, "C–C": 1.38, "Mn–O": 2.13}, "neighbours": {"Mn": "6 O (2 at 2.13 and 4 at 2.20 Å) [MnO₆ octahedron, angles 86 to 94°]", "C1": "2 N at 1.34 Å and 1 C at 1.45 Å", "C2": "3 C (2 at 1.40 and 1 at 1.45 Å)", "C3 and C4": "1 H at 1.08 Å and 2 C at 1.38 to 1.40 Å (C–C–C 120°)", "O1, O2 and O3": "2 H at 0.97 to 1.01 Å (107 to 113° apart) and 1 Mn at 2.13 to 2.20 Å", "N1 and N2": "2 N at 1.31 to 1.33 Å (109 to 110° apart)", "N3 and N4": "1 N at 1.33 Å and 1 C at 1.34 Å (N–N–C 106°)", "H1, H2 and H4": "1 O at 1.00 to 1.01 Å, facing 1 N at 1.68 to 1.72 Å (O–H···N 162 to 171°)", "H3": "1 O at 0.99 Å, facing 1 N at 1.78 Å (O–H···N 155°)", "H5 and H6": "1 C at 1.08 Å", "H7": "1 O at 0.97 Å, facing 1 O at 1.92 Å (O–H···O 143°)", "H8": "1 O at 0.99 Å, facing 1 O at 1.73 Å (O–H···O 166°)"}, "lowest_mixture_of_other_formulas": [{"formula": "NH4CH2O2N", "space_group": "Ibam", "share_of_atoms": 0.658, "formation_energy_eV_per_atom": -0.731, "structure_is_from": "the Materials Project"}, {"formula": "C3H6N6", "space_group": "P2_1/c", "share_of_atoms": 0.128, "formation_energy_eV_per_atom": -0.23}, {"formula": "C", "share_of_atoms": 0.12}, {"formula": "Mn3O4", "space_group": "I4_1/amd", "share_of_atoms": 0.06, "formation_energy_eV_per_atom": -2.125}, {"formula": "N2", "space_group": "P4_2/mnm", "share_of_atoms": 0.034, "formation_energy_eV_per_atom": -0.047, "structure_is_from": "the Materials Project"}], "energy_above_that_mixture_meV_per_atom": 189}, "measured": ["Measured at an unlisted temperature: a = 5.059 Å, b = 13.434 Å, c = 12.056 Å and β = 108.51° (Ma et al., Acta Crystallographica E, 2005; COD 2205016). The relaxed volume is 5.3% smaller. In the measured cell, the relaxed fractional coordinates put the farthest atom 0.30 Å from its measured place."], "notes_on_the_results": {"notes": ["DFT reaches this structure both by itself and after a learned potential has taken the relaxation's first steps. No distortion of lower symmetry was looked for, except any that an order of spins or orbitals brings, so the crystal may be unstable against one.", "The lowest orders that were compared lie within 1 meV per magnetic atom of each other, so in this method the crystal would order only below about 10 K, if at all, unless other pairs of spins couple more strongly.", "Its volume ends 5% smaller than in the measured structure from which it began. The calculation leaves out thermal and zero-point expansion.", "The strongest bonds, judged by their lengths, form separate C₈H₄N₈ and MnO₆H₁₂ groups, and the shortest contact between those is N–H at 1.68 Å. Between atoms other than H it is O–N at 2.67 Å.", "The magnetic order is undecided, since the lowest states are too close to rank with confidence.", "The band gap is indirect, from Γ to the zone-boundary point k = (0.5, 0, 0). Both edges of the gap belong to the majority spin. The least direct gap within one spin lies at the zone-boundary point k = (0.5, 0, 0). Here k is in the reciprocal axes of the conventional cell."]}, "run_times": {"relaxation_and_ground_state": ["The learned potential PET-OMat, first guess at the structure, which DFT may not use (78 atoms): 38 s on 4 vCPUs (AMD EPYC).", "r²SCAN+rVV10 single point, 9 runs (spin-polarised): from 15 s (78 atoms, 12 k-points, light settings) to 48 s (156 atoms, 8 k-points, light settings) on 16 vCPUs (Intel Xeon), summing to 4.5 min.", "r²SCAN+rVV10 relaxation, 5 runs (78 atoms, spin-polarised): from 23 s (12 k-points, 2 steps) to 93 s (56 k-points, 2 steps) on 16 vCPUs, summing to 5.2 min.", "r²SCAN+rVV10 single point with band energies, 2 runs (78 atoms, 56 k-points, spin-polarised): 1.8 min (bands at 28 k-points) and 2.1 min (bands at 45 k-points) on 16 vCPUs (Intel Xeon).", "Together these used 3.7 vCPU-hours."]}}